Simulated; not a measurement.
{"formula": "VMo2Cr", "space_group": "P4/mmm", "property": "plasma frequency and Fermi velocity", "method": {"name": "r²SCAN", "program": "The DFT code and BoltzTraP2 26.3.1", "known_error": "In our tests on 28 metals, its plasma frequencies missed the measured ones by 13% in the median and were mostly too high, most of all in the magnets Fe and FeSn, at 1.7 and 2.6 times the measured."}, "notes": ["BoltzTraP2 interpolated the bands from 336 irreducible k-points. The sums over the Fermi surface are at 300 K, without spin–orbit coupling. The plasma frequency is Drude's, unscreened. All electrons are taken to have one mean free path λ, which isn't calculated. Correlations that make electrons heavier are left out.", "The remaining notes are on the crystal's structure and ground state.", "r²SCAN puts the magnetic metals Cr, Fe and Co too low in energy beside many of their compounds, so one that has been made can seem unstable, most of all where that element is among its competing phases."], "values": {"plasma_frequency_eV": 6.68, "rms_fermi_velocity_1e5_m_per_s": 7.1, "resistivity_times_mean_free_path_1e-16_ohm_m2": 8.45, "lowest_plasma_frequency_eV": 6.64, "highest_plasma_frequency_eV": 6.76, "resistivity_times_mean_free_path_along_best_axis_1e-16_ohm_m2": 8.3, "resistivity_times_mean_free_path_along_worst_axis_1e-16_ohm_m2": 8.52}, "structure": {"cell": {"a": 4.284, "c": 3.03}, "sites": [["V", "1a", 0, 0, 0], ["Mo", "2e", 0, 0.5, 0.5], ["Cr", "1c", 0.5, 0.5, 0]], "relaxed_in": "r²SCAN", "starting_structure": "a calculated one from the Alexandria database"}, "ground_state": {"method": "r²SCAN", "program": "dft", "energy_above_hull_meV_per_atom": 107, "magnetic_order": "none"}, "notes_on_the_results": {"notes": ["The plasma frequency is 6.64 eV in the ab plane and 6.76 along c, with a root mean square of 6.68. On their own k-mesh, these sums have 0.47 states per eV and atom at the Fermi level.", "The resistivity times λ is 8.52 × 10⁻¹⁶ Ω m² in the ab plane and 8.30 along c, with a harmonic mean of 8.45."]}, "run_times": {"this_property": ["r²SCAN single point with band energies, 3 runs (4 atoms, 784 k-points): from 11 s (bands at 135 k-points) to 14 s (bands at 320 k-points) on 4 vCPUs (AMD EPYC), summing to 36 s.", "BoltzTraP2, band interpolation and Boltzmann transport, 2 runs (4 atoms, 8 bands): 11 s (336 irreducible k-points) and 15 s (135 irreducible k-points) on 4 vCPUs (AMD EPYC).", "Together these used 4.1 vCPU-minutes."]}}